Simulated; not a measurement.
{"formula": "K2LiAgCl4", "space_group": "Imma", "property": "effective masses", "method": {"name": "r²SCAN+rVV10 without spin–orbit coupling or phonons, as the bare bands' conductivity masses, averaged over each edge's carriers at 300 K", "program": "The DFT code and BoltzTraP2 26.3.1", "known_error": "We have no test on bands as narrow as its holes', whose masses depend strongly on the functional, and whose real carriers often hop as small polarons, while in our tests the electrons' masses of 12 semiconductors were 8% off HSE06's."}, "notes": ["A carrier's mass is the harmonic mean over directions.", "The distance to the next band is the least at one k-point, among the states within 0.1 eV of the edge.", "Coordinates of k are in the reciprocal axes of the conventional cell.", "The remaining notes are on the crystal's structure and ground state.", "r²SCAN+rVV10 puts Cu's and Ag's filled d levels too high, so such a compound's gap is typically 1 to 2 eV too narrow, and can close."], "values": {"electron_mass_mₑ": 0.44, "electron_masses_by_direction_mₑ": {"along b": 0.41, "along c": 0.45, "along a": 0.45}, "electron_density_of_states_mass_mₑ": 0.43, "effective_density_of_conduction_states_at_300_K_per_cm3": 7.1e+18, "conduction_bottom_at": "Γ", "distance_to_the_next_conduction_band_eV": 1.49, "hole_mass_mₑ": 3.9, "hole_masses_by_direction_mₑ": {"along b": 2.0, "along a": 4.7, "along c": 16}, "hole_density_of_states_mass_mₑ": 5.5, "effective_density_of_valence_states_at_300_K_per_cm3": 3.2e+20, "valence_top_at": "zone-boundary point k = (0.5, 0, 0.5)", "distance_to_the_next_valence_band_eV": 0.02}, "structure": {"cell": {"a": 8.03, "b": 8.277, "c": 11.542}, "sites": [["K", "4a", 0, 0, 0], ["K", "4c", 0.25, 0.25, 0.25], ["Li", "4d", 0.25, 0.25, 0.75], ["Ag", "4b", 0, 0, 0.5], ["Cl", "8h", 0, 0.0317, 0.741], ["Cl", "8i", 0.2293, 0.25, 0.5173]], "relaxed_in": "r²SCAN+rVV10", "starting_structure": "a calculated one from the Alexandria database"}, "ground_state": {"method": "r²SCAN+rVV10", "program": "dft", "energy_above_hull_meV_per_atom": 51, "magnetic_order": "none"}, "notes_on_the_results": {"notes": ["The remaining notes are on the crystal's structure and ground state.", "The crystal's relaxation began in space group C2/c with 16 atoms in the primitive cell, and ended within 0.03 Å of the higher symmetry of space group Imma."]}, "run_times": {"this_property": ["r²SCAN+rVV10 single point with band energies, 6 runs (16 atoms, 3×3×3 k-mesh): from 8 s (bands at 27 k-points) to 32 s (bands at 320 k-points) on 16 vCPUs (Intel Xeon), summing to 1.9 min.", "BoltzTraP2, band interpolation and Boltzmann transport (16 atoms, 5 bands, 411 irreducible k-points): 9 s on 4 vCPUs (Intel Xeon).", "Together these used 31 vCPU-minutes."]}}